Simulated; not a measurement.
{"formula": "LaPd5", "space_group": "P6/mmm", "property": "vacancy", "of": {"defect": "Pd vacancy", "site": ["Pd", "2c", "1/3", "2/3", 0], "charge": 0}, "method": {"name": "r²SCAN supercell, relaxed in a fixed cell", "program": "dft", "known_error": "In 25 pure metals the vacancy's energy was 0.3 eV from the measured one on average and up to 1.1 eV off; no alloy or metallic compound was checked, and of magnetic compounds only two oxides, whose O vacancies were 0.3 and 0.9 eV too high."}, "notes": ["It is in a supercell of 54 atoms that repeats every 9.3 Å.", "In the compound the chemical potential of Pd is at most its element's, and wherever it is lower, the vacancy costs less by as much.", "An element's sites are numbered in the order in which the structure lists them."], "values": {"formation_energy_with_its_atom_put_in_its_element_eV": 0.95, "the_same_with_no_atom_moved_eV": 1.14, "element_as": "fcc Pd (space group Fm-3m, ferromagnetic in r²SCAN, unlike the real metal; the moments lower that metal by about 10 meV per Pd atom)", "change_of_net_moment_muB": 0.0}, "structure": {"cell": {"a": 5.346, "c": 4.465}, "sites": [["La", "1a", 0, 0, 0], ["Pd", "2c", "1/3", "2/3", 0], ["Pd", "3g", 0.5, 0, 0.5]], "relaxed_in": "r²SCAN", "starting_structure": "a measured one from the Crystallography Open Database"}, "ground_state": {"method": "r²SCAN", "program": "dft", "energy_above_hull_meV_per_atom": 0, "magnetic_order": "none"}, "notes_on_the_results": {"notes": ["Of the sites that DFT relaxed, the cheapest is Pd1.", "Relaxing moves the nearest atoms: 9 Pd by between 0.09 Å inwards and 0.14 Å outwards; 3 La by 0.18 Å inwards.", "A learned potential (PET-OMat) gave DFT its first guesses, and found no other low minimum by pushing the atoms around this vacancy. Also relaxed: Pd2, 0.46 eV higher (its largest move is Pd's 0.16 Å). That comparison is only on the relaxation's coarser k-points."]}, "run_times": {"this_property": ["The learned potential PET-OMat, relaxations of a supercell with a vacancy (53 atoms, 2 defect positions): 45 s on 16 vCPUs (AMD EPYC).", "r²SCAN relaxation in a fixed cell, 3 runs (18 k-points): from 27 s (53 atoms, 3 steps) to 35 s (54 atoms, 4 steps) on 16 vCPUs (AMD EPYC), summing to 91 s.", "r²SCAN single point, 6 runs (53 atoms): from 21 s (18 k-points) to 1.8 min (245 k-points) on 16 vCPUs (AMD EPYC), summing to 5.4 min.", "r²SCAN single point, 3 runs: from 8 s (6 atoms, 162 k-points) to 74 s (53 atoms, 18 k-points) on 4 vCPUs (AMD EPYC), summing to 1.7 min.", "Together these used 2.2 vCPU-hours.", "Its runs, timed or not, include those on the perfect crystal, but not any shared ones behind its element's energy."]}}